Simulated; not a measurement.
{"formula": "Ba8HfTi7O24", "space_group": "I4mm", "property": "spin–orbit splittings at the band edges", "method": {"name": "r²SCAN with spin–orbit coupling", "program": "dft", "known_error": "In our tests on 11 semiconductors with no atom heavier than tellurium, r²SCAN's split-off energies were typically 5% under the measured ones (in Carrier and Wei, arXiv:cond-mat/0403409), while its gaps are usually too narrow, and its spin splittings have had only one test against measurement (Sakano et al., arXiv:1205.3005)."}, "notes": ["The bands, and so the gap, were made self-consistent with spin–orbit coupling, with no atom moved.", "But for a few atoms, the crystal's cell is nearly 8 copies of a smaller one. The smaller cell's bands and phonon branches are folded into this one's zone, so a gap may be direct, or a state or mode lie at Γ, only by that folding.", "The remaining notes are on the crystal's structure and ground state.", "The gap in r²SCAN is typically 20 to 30% too narrow, by our tests."], "values": {"r²SCAN_gap_without_the_coupling_eV": 2.25, "r²SCAN_gap_with_the_coupling_eV": 2.25, "valence_top_at": "Γ", "conduction_bottom_at": "Γ", "valence_spin_splitting_meV": 0, "valence_spin_splitting_coefficient_α_eV_Å": "under 0.05", "conduction_spin_splitting_meV": 0, "conduction_spin_splitting_coefficient_α_eV_Å": "under 0.05"}, "structure": {"cell": {"a": 8.004, "c": 16.408}, "sites": [["Ba", "8c", 0.2456, 0.2456, 0], ["Ba", "8c", 0.2483, 0.2483, 0.2525], ["Hf", "2a", 0, 0, 0.6262], ["Ti", "2a", 0, 0, 0.1311], ["Ti", "2a", 0, 0, 0.3797], ["Ti", "2a", 0, 0, 0.877], ["Ti", "4b", 0, 0.5, 0.1319], ["Ti", "4b", 0, 0.5, 0.3809], ["O", "2a", 0, 0, 0.2435], ["O", "2a", 0, 0, 0.4927], ["O", "2a", 0, 0, 0.7496], ["O", "2a", 0, 0, 0.9913], ["O", "4b", 0, 0.5, 0.2432], ["O", "4b", 0, 0.5, 0.4914], ["O", "8d", 0.2488, 0, 0.3715], ["O", "8d", 0.2488, 0, 0.1221], ["O", "8d", 0.2513, 0, 0.8718], ["O", "8d", 0.2582, 0, 0.6202]], "relaxed_in": "r²SCAN", "starting_structure": "an ordered model of a disordered alloy, made by putting other elements into a structure from the Materials Project or the Crystallography Open Database and relaxing it with the learned potential PET-OMat"}, "ground_state": {"method": "r²SCAN", "program": "dft", "energy_above_hull_meV_per_atom": 6, "magnetic_order": "none"}, "notes_on_the_results": {"notes": ["Without the coupling, neither edge is a threefold level that lies clear of the other bands, so no split-off energy is given.", "Spins at the valence edge: the band's two branches lie within 1 meV of each other. Near Γ they have no splitting that is linear in k, or one with a coefficient under 0.05 eV Å.", "Spins at the conduction edge: the band's two branches lie within 1 meV of each other. Near Γ they have no splitting that is linear in k, or one with a coefficient under 0.05 eV Å."]}, "run_times": {"this_property": ["r²SCAN+SOC single point with band energies (40 atoms, 16 k-points, with a search for the band edges over many further k-points): 3.0 min on 16 vCPUs (AMD EPYC)."]}}